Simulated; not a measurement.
{"formula": "La2AgSn", "space_group": "P2_1/m", "property": "Mössbauer parameters", "of": {"nucleus": "119Sn"}, "method": {"name": "r²SCAN", "program": "dft", "known_error": "In our tests its isomer shifts missed 27 measured ones by 0.12 mm/s on average, and its splittings were typically a quarter off, and too large for tin(II)."}, "notes": ["The parameters are for atoms at rest. Velocities are for the γ ray of 23.87 keV. The splitting has the sign of eQVzz, for the excited level's tabulated quadrupole moment Q of −132 mb (Stone, IAEA, INDC(NDS)-0833, 2021).", "The hyperfine field rests on the calculated magnetic order, leaves out its orbital and dipolar parts, and isn't given as a value. At Sb in Pd₂MnSb it was 15% too large (Phys. Rev. C 13, OSTI 7362589).", "The isomer shift is against CaSnO₃ or SnO₂, from the density at the nucleus by a straight line that is fitted to the measured shifts of 27 sites. How well it ranks similar crystals hasn't been tested.", "Spin–orbit coupling is left out, which can move the gradients at and beside Sn. In our tests it moved some heavy elements' by next to nothing, and Bi's in Bi₂Se₃ by over half.", "The gradients are those of the magnetic state, whose order, uneven filling of the orbitals or slight distortion can give a site a gradient or an asymmetry that the structure's symmetry forbids.", "The remaining notes are on the crystal's structure and ground state.", "r²SCAN can give a metal moments that are too large, or that the real one lacks, and can choose the wrong order."], "structure": {"cell": {"a": 6.561, "b": 4.683, "c": 8.55, "beta": 109.56}, "sites": [["La", "2e", 0.2045, 0.25, 0.4117], ["La", "2e", 0.2114, 0.25, 0.9396], ["Ag", "2e", 0.6362, 0.25, 0.7828], ["Sn", "2e", 0.6604, 0.25, 0.2935]], "relaxed_in": "r²SCAN", "starting_structure": "a calculated one from the Alexandria database"}, "values": {"sites": {"Sn": {"isomer_shift_mm_per_s": 1.88, "quadrupole_splitting_mm_per_s": -0.26, "Vzz_1e21_V_per_m2": 3.12, "asymmetry": 0.15, "Vzz_axis": "along b", "contact_hyperfine_field_T": null}}}, "ground_state": {"method": "r²SCAN", "program": "dft", "energy_above_hull_meV_per_atom": 49, "magnetic_order": "ferromagnetic"}, "notes_on_the_results": {"notes": ["At Sn the calculation gives a contact hyperfine field of −2.5 T, counted as positive along the crystal's net spin moment.", "By Löwdin's projections, Sn's valence shell holds 1.43 s and 3.31 p electrons, of which the p orbital along the axis of Vzz holds 1.09 electrons, and the two across it 1.11 each on average. These counts move charge from anions to cations, so they compare only between sites with like neighbours, and to about 0.03 electron. In our tests an imbalance of under 0.2 electron followed the gradient poorly. In a few test crystals an s electron was worth about +3.6 mm/s of shift, and a p electron −0.4."]}, "run_times": {"this_property": ["r²SCAN single point with electric field gradients, 2 runs (8 atoms, spin-polarised): 2.6 min (756 k-points) and 2.9 min (1,584 k-points) on 16 vCPUs (Intel Xeon).", "r²SCAN single point (8 atoms, 336 k-points, spin-polarised): 61 s on 16 vCPUs (Intel Xeon).", "Together these used 1.8 vCPU-hours."]}}